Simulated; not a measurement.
{"formula": "RbHgFe2Cl8", "space_group": "C2/m", "property": "refractive index and optical absorption", "method": {"name": "r²SCAN+U+rVV10 by independent particles, moved to HSE06's gap, without excitons, local fields, phonons or spin–orbit coupling", "program": "dft", "known_error": "We have no test on magnets, and in our tests on 54 other crystals with direct gaps over 1.2 eV, it missed the refractive index measured below the gap by 3% on average."}, "notes": ["In a magnet one shift for all transitions is crude, and those within an ion's own shell, which colour many such crystals, are missing. If p, d or f levels of Hg form a band edge, spin–orbit coupling mixes them, which can brighten a weak or forbidden transition, though not one that parity forbids, and can shrink the spread between polarisations.", "HSE06 can hold up moments and open a false gap in a compound that is really a metal, as many with one d electron or a mixed valence are.", "The onsets share the error of HSE06's gap. In our tests on 44 magnetic insulators of 3d metals, HSE06 missed the measured gap, mostly an edge of absorption, by 0.7 eV on average, and was usually too wide.", "Coordinates of k are in the reciprocal axes of the conventional cell.", "The remaining notes are on the crystal's structure and ground state.", "In our tests on five chlorides and bromides, the gap in r²SCAN with a U was up to 1.5 eV too narrow.", "r²SCAN+U+rVV10 can choose the wrong magnetic order, or give one to a crystal that really has none."], "caution": "Some of these results are doubtful; see the notes after them.", "structure": {"cell": {"a": 12.677, "b": 6.967, "c": 8.008, "beta": 108.81}, "sites": [["Rb", "2a", 0, 0, 0], ["Hg", "2d", 0, 0.5, 0.5], ["Fe", "4i", 0.2128, 0, 0.6881], ["Cl", "4i", 0.1623, 0, 0.3994], ["Cl", "4i", 0.3964, 0, 0.7953], ["Cl", "8j", 0.1388, 0.2532, 0.7766]], "relaxed_in": "r²SCAN+U+rVV10 (U = 2.5 eV on Fe)", "starting_structure": "a calculated one from the Alexandria database"}, "values": {"refractive_index_at_long_wavelengths": 2.09, "electronic_permittivity": 4.38, "refractive_index_at_589_nm": 1.24, "refractive_index_at_589_nm_by_polarisation": {"at 3° from a": 0.89, "along b": 0.91, "nearly perpendicular to the ab plane": 1.92}, "birefringence_at_long_wavelengths": 0.209, "birefringence_at_589_nm": 1.032, "abbe_number": null, "onset_of_direct_absorption_at_1_per_μm_eV": 1.39, "onset_above_band_gap_eV": 0.5, "onset_of_direct_absorption_at_10_per_μm_eV": 1.59, "direct_absorption_at_589_nm_per_μm": 7.3, "efficiency_of_an_ideal_solar_cell_0.5_μm_thick_by_direct_absorption_percent": 15.4}, "ground_state": {"method": "r²SCAN+U+rVV10", "program": "dft", "energy_above_hull_meV_per_atom": 114, "magnetic_order": "ferromagnetic", "kind_of_order_is_decided_in_this_method": false}, "notes_on_the_results": {"notes": ["Every transition is moved up by 0.53 eV, which makes the least direct gap 1.39 eV, as in HSE06. The band gap in HSE06 is 0.89 eV, and without a phonon or the flip of a spin nothing is absorbed between the two.", "The transition across r²SCAN+U+rVV10's least direct gap, at a point near k = (1.04, 0.39, −0.45), is weak: its Kane energy 2|p|²/m is 0.07 eV, as a mean over polarisations. No transition at that point up to 3.0 eV higher has a mean Kane energy of 1 eV.", "Some polarisation reaches 1 per μm at 1.39 eV, and at 1.58 eV all of them do, a spread of 0.19 eV. The first polarisation lies at 36° from a and the last at 8° from c, 81° apart.", "Up to 8 eV, the mean ε₂, smoothed by 0.1 eV, has peaks of 5.4 at 1.7 eV, 3.2 at 4.1 eV, 2.1 at 5.8 eV and 1.5 at 6.3 eV.", "Light of 589 nm lies above the direct gap, so the index there is the real part of a complex one, which we haven't tested and which can change fast with the wavelength. The mean index rises by 0.2573 from 656 to 486 nm, for an Abbe number of 1.0, which doesn't count, since the crystal absorbs at or near those wavelengths.", "The mean indices, the absorption, its onsets and the efficiency are from n and k averaged over the three principal polarisations, whose permittivities are the eigenvalues of the complex tensor. The electronic permittivity is the mean of those eigenvalues in the static limit, and so needn't be the mean index squared. At 589 nm the three polarisations have indices of 0.89, 0.91 and 1.92, and coefficients 4πk/λ of 9.4, 8.0 and 4.5 per μm. The onsets that are given for single polarisations are for linear ones, which needn't be these. Where the polarisations differ much, a real film or powder can be far from their mean, depending on its grains' size and orientation.", "Sunlight (AM1.5G) offers 52.1 mA/cm² above the band gap of 0.89 eV, of which a film 500 nm thick on a mirror, with no reflection at its front, absorbs 28.6 by direct transitions. With only the radiative loss of a perfect absorber with that gap, a film's efficiency would be 15.4%.", "The remaining notes are on the crystal's structure and ground state.", "The crystal's relaxation moved far from the starting structure.", "The magnetic order is undecided, since the lowest states are too close to rank with confidence.", "The gap depends on the order: in r²SCAN+U+rVV10 and on the same k-points, another state, with opposed spins and no net moment, has a gap that is 0.18 eV wider."]}, "run_times": {"this_property": ["HSE06 single point with band energies, 2 runs (12 atoms, 3×3×3 k-mesh, bands at 8 k-points, spin-polarised): 39 to 53 s each on 16 vCPUs (Intel Xeon).", "PBEsol+U single point, 2 runs (12 atoms, 12 k-points, spin-polarised): 10 to 13 s each on 4 vCPUs (Intel Xeon).", "PBEsol+U search for the lowest filling of the orbitals (12 atoms, 12 k-points, spin-polarised, light settings): 11 s on 4 vCPUs (Intel Xeon).", "r²SCAN+U+rVV10 single point with independent-particle optics (12 atoms, 144 k-points, 72-point k-mesh for the optics, 133 bands, k·p interpolation between the k-points, spin-polarised): 67 s on 16 vCPUs (Intel Xeon).", "r²SCAN+U+rVV10 single point with independent-particle optics (12 atoms, 144 k-points, 1 k-point for the optics, 29 empty bands, spin-polarised): 55 s on 16 vCPUs (Intel Xeon).", "Together these used 59 vCPU-minutes."]}}